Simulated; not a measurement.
{"material": "amorphous SiO₂/largely crystalline HfO₂ with an oxide layer of 50% Ca and 50% Pr", "family": "dipole layers between amorphous silica and largely crystalline hafnia", "design": {"dopant": "Pr", "codopant": "Ca", "share": 50}, "added_cations_1e14_per_cm2": {"Ca": 3.63, "Pr": 3.63}, "method": "Learned potentials made this structure. NEP89 quenched the two films, and PET-MAD relaxed them, and then, with every mass set to 25 u, melted the middle of the stack at 5000 K, held it at 3200 K for 4.5 ps, cooled it to 1400 K in 9 ps and then to 100 K, and relaxed it. r²SCAN in our DFT code at 500 eV (PAW, Γ point, dipole correction) then relaxed it for up to 12 steps, towards 0.12 eV/Å. Atoms tagged 0 stayed where the potentials put them, and those tagged 2 moved as one body. The undoped stacks' and crystalline oxides' values were calculated beforehand in our DFT code, with the same PAW files. A threshold shift is the vacuum step of a blank, which is the same stack with a layer of HfO₂, less this stack's. The learned potential is poor for open 4f shells, so it melted La in place of Pr, and only the DFT relaxation tells the two apart. There Pr is trivalent, with its 4f electrons held in the core, so their levels are left out of the gap.", "check_against_measurements": "This method missed its check: for six elements, differences between mean shifts were 0.32 V off, where 0.25 was allowed and predicting no change gives 0.44. That supports a large change's direction, and not its size. The other quantities are unchecked. No measured shift was compared for Ca. No measured shift was compared for Pr.", "limits": "There is no silicon channel, gate metal or fixed charge, and the layer was put at the interface by hand. The potentials have no explicit long-range electrostatics. PET-MAD's energies favour large dipoles more than r²SCAN's do, so it probably exaggerates differences between layers. The slab's free faces can set its gap. The melt's height is fixed by an assumed volume for each oxide, which the added thickness mostly repeats.", "note": "This is one small glass. Its step scatters from glass to glass by 0.6 to 1.2 V, depending on the layer, so only the mean of many is a prediction. A state's shares are as our DFT code divides it among the atoms, and another division would give other shares.", "caution": "Some of these results are doubtful; see the notes after them.", "zero_of_the_shifts": "The blank only adds HfO₂ to HfO₂, which should shift nothing, yet its vacuum step lies 0.26 ± 0.05 V from that of the stack with no layer, for an unknown cause. So the zero of these shifts is unsure by about that much, and those from the blank were mostly more negative than the measured ones.", "threshold_shift_of_all_cells_V": {"mean": -0.807, "standard_error": 0.086, "cells": 125, "mean_from_the_stack_with_no_layer": -0.549}, "r2SCAN": {"vacuum_step_hafnia_less_silica_eV": -1.695, "slab_gap_eV": 3.772, "highest_filled_state_shares": {"Si": 0.03, "O": 0.95, "Hf": 0.0, "Pr": 0.0, "Ca": 0.02}, "lowest_empty_state_shares": {"Si": 0.01, "O": 0.41, "Hf": 0.29, "Pr": 0.26, "Ca": 0.02}, "threshold_shift_V": 0.169, "largest_force_left_eV_per_angstrom": 0.097, "dopants": {"Ca": {"effective_coordination_number": 4.42, "oxygen_bond_angstrom": 2.304, "share_of_its_oxygens_on_Si": 0.56, "share_of_its_oxygens_on_Hf": 0.56}, "Pr": {"effective_coordination_number": 5.46, "oxygen_bond_angstrom": 2.391, "share_of_its_oxygens_on_Si": 0.84, "share_of_its_oxygens_on_Hf": 0.37}}, "Si_O_Si_bridges": 37, "oxygens_on_one_Si": 22, "O_O_bonds": 0}, "structure_from_the_learned_potentials": {"cell_angstrom": [10.5, 10.5, 29.0], "elements": "Si Si O O Si O Si O Si Si O O O O O O Si O O Si O O Si O O O O O Si O O O O Si O O Si Si O O Si O Si Si O O Si Si O O O O O O Si O O O O O O O Si O O Si O Si Si O O Si O O O Hf Hf O Hf Hf O Hf Hf O O O O O O Hf O O O O O O O O O Hf Hf O O O Hf Hf O O O Hf O O O O Hf O Hf O O Hf Hf O Hf Hf Hf Hf O O O O O Hf O Hf O O O O O Hf O O O Hf O O Pr O O O O Ca O O Ca Pr Pr Ca Pr Ca O O", "tags": "101011110001111000100001101100000001100111100011101010011100011000010001112212221112122122111221222121121112122221211122121121211122221121211122111111111111111111", "positions_angstrom": [[6.662, 5.606, 14.253], [3.743, 7.962, 6.082], [9.915, 3.841, 15.336], [6.683, 7.696, 7.977], [9.296, 3.946, 16.804], [1.196, 7.729, 9.489], [6.553, 2.485, 13.231], [2.726, 5.634, 9.15], [7.82, 4.75, 7.135], [2.595, 2.684, 7.412], [5.491, 1.182, 6.248], [0.502, 3.156, 12.758], [6.343, 6.836, 10.401], [1.48, 0.839, 13.16], [6.176, 9.928, 10.287], [7.615, 5.301, 8.654], [2.109, 6.927, 8.392], [10.08, 1.79, 8.248], [7.747, 8.453, 12.318], [6.416, 6.373, 8.862], [4.412, 10.348, 8.21], [3.906, 3.559, 7.731], [4.159, 0.345, 6.674], [2.025, 0.189, 16.428], [8.46, 7.268, 18.553], [9.396, 4.462, 6.972], [6.137, 6.358, 12.895], [4.329, 1.299, 10.394], [6.806, 7.455, 6.365], [1.114, 6.364, 7.26], [6.284, 1.548, 8.745], [2.072, 2.208, 8.848], [2.573, 7.153, 5.23], [4.028, 4.717, 8.852], [5.128, 5.672, 8.199], [0.447, 1.432, 10.73], [0.053, 8.877, 9.156], [6.64, 1.864, 7.18], [7.368, 5.939, 6.11], [2.66, 2.734, 11.639], [0.441, 0.059, 16.73], [8.325, 2.752, 17.285], [1.76, 6.152, 14.902], [9.496, 8.738, 6.437], [3.752, 9.564, 5.782], [1.523, 3.654, 6.738], [1.303, 1.944, 12.029], [0.801, 1.26, 9.17], [4.483, 4.011, 10.235], [0.493, 5.216, 5.042], [5.729, 5.887, 15.512], [6.892, 3.44, 6.902], [8.164, 6.224, 14.39], [9.544, 8.254, 7.998], [1.056, 6.641, 5.668], [2.726, 7.506, 15.016], [9.724, 9.196, 10.49], [0.956, 10.188, 8.787], [3.296, 7.754, 7.646], [2.926, 1.389, 6.521], [8.011, 1.134, 6.782], [1.112, 6.247, 16.434], [4.186, 2.697, 11.16], [10.473, 7.84, 5.485], [5.292, 7.533, 5.75], [9.605, 1.288, 6.754], [10.063, 10.273, 6.372], [5.312, 0.426, 9.444], [0.107, 3.94, 6.034], [7.954, 8.522, 5.895], [10.096, 2.412, 5.646], [7.167, 7.011, 11.784], [0.571, 9.388, 20.404], [0.015, 4.143, 17.956], [1.82, 3.96, 22.141], [8.54, 0.459, 23.523], [6.915, 2.275, 18.724], [4.539, 7.465, 21.947], [3.293, 0.461, 23.532], [5.954, 2.21, 22.422], [5.758, 4.056, 18.135], [2.32, 8.339, 16.795], [9.473, 0.442, 19.872], [9.791, 3.963, 21.936], [0.876, 7.612, 18.448], [9.79, 0.462, 21.94], [4.589, 2.214, 23.899], [5.817, 8.974, 20.18], [4.539, 0.465, 21.944], [0.707, 5.711, 22.422], [3.636, 2.294, 15.747], [8.522, 2.202, 20.094], [4.098, 9.365, 16.692], [9.788, 7.462, 21.937], [1.82, 7.463, 22.142], [3.326, 6.9, 17.802], [9.838, 2.214, 23.897], [7.398, 9.212, 23.946], [7.397, 5.707, 23.951], [3.965, 0.875, 17.017], [5.954, 9.211, 22.424], [3.084, 9.133, 19.442], [0.355, 5.651, 20.185], [2.147, 2.211, 23.958], [10.015, 7.629, 19.848], [7.179, 8.966, 18.662], [0.53, 6.458, 13.86], [2.148, 9.212, 23.957], [7.924, 0.379, 18.512], [3.292, 7.461, 23.534], [7.069, 0.461, 22.131], [4.539, 3.968, 21.947], [1.819, 0.461, 22.144], [5.843, 7.398, 18.146], [0.706, 2.211, 22.426], [5.632, 2.497, 20.251], [6.965, 5.681, 18.432], [5.677, 5.73, 20.182], [9.838, 9.207, 23.897], [8.543, 7.458, 23.523], [9.816, 3.761, 19.879], [7.396, 2.209, 23.946], [2.13, 0.28, 19.853], [4.338, 7.547, 19.67], [0.706, 9.21, 22.425], [1.783, 5.658, 18.475], [7.07, 3.961, 22.132], [8.147, 4.703, 19.626], [5.872, 1.224, 17.394], [6.555, 1.274, 14.252], [7.066, 7.459, 22.139], [3.292, 3.961, 23.533], [9.838, 5.708, 23.894], [8.542, 3.958, 23.522], [0.412, 0.281, 18.371], [0.637, 2.013, 20.314], [4.589, 5.712, 23.908], [0.282, 9.001, 16.288], [2.146, 5.712, 23.953], [4.384, 4.144, 19.774], [3.025, 4.104, 18.245], [3.259, 1.412, 18.792], [4.591, 9.214, 23.903], [5.952, 5.709, 22.43], [8.613, 6.187, 11.645], [8.299, 5.242, 16.917], [1.468, 2.442, 14.923], [3.11, 5.852, 20.091], [8.61, 9.128, 20.126], [10.054, 1.053, 15.892], [7.503, 8.936, 16.549], [7.884, 0.095, 11.304], [7.845, 2.379, 12.245], [5.162, 2.753, 12.44], [4.227, 4.36, 16.244], [10.009, 7.865, 12.323], [9.174, 4.28, 13.047], [7.762, 0.767, 16.014], [9.274, 7.257, 16.168], [5.524, 8.077, 15.74], [2.503, 4.749, 14.777], [6.824, 3.983, 14.011]]}, "structure_after_r2SCAN": {"cell_angstrom": [10.5, 10.5, 29.0], "elements": "Si Si O O Si O Si O Si Si O O O O O O Si O O Si O O Si O O O O O Si O O O O Si O O Si Si O O Si O Si Si O O Si Si O O O O O O Si O O O O O O O Si O O Si O Si Si O O Si O O O Hf Hf O Hf Hf O Hf Hf O O O O O O Hf O O O O O O O O O Hf Hf O O O Hf Hf O O O Hf O O O O Hf O Hf O O Hf Hf O Hf Hf Hf Hf O O O O O Hf O Hf O O O O O Hf O O O Hf O O Pr O O O O Ca O O Ca Pr Pr Ca Pr Ca O O", "tags": "101011110001111000100001101100000001100111100011101010011100011000010001112212221112122122111221222121121112122221211122121121211122221121211122111111111111111111", "positions_angstrom": [[6.25, 5.276, 14.295], [3.743, 7.962, 6.082], [9.449, 3.475, 15.567], [6.683, 7.696, 7.977], [8.767, 3.588, 17.009], [1.172, 7.696, 9.498], [6.254, 2.161, 13.368], [2.723, 5.636, 9.154], [7.82, 4.75, 7.135], [2.595, 2.684, 7.412], [5.491, 1.182, 6.248], [0.337, 3.099, 12.889], [6.29, 6.758, 10.415], [1.46, 0.858, 13.178], [6.099, 9.969, 10.359], [7.615, 5.301, 8.654], [2.109, 6.927, 8.392], [10.08, 1.79, 8.248], [7.774, 8.017, 12.351], [6.416, 6.373, 8.862], [4.412, 10.348, 8.21], [3.906, 3.559, 7.731], [4.159, 0.345, 6.674], [1.456, -0.11, 16.621], [7.899, 6.899, 18.741], [9.396, 4.462, 6.972], [5.902, 5.99, 12.848], [4.202, 1.319, 10.307], [6.806, 7.455, 6.365], [1.114, 6.364, 7.26], [6.284, 1.548, 8.745], [2.072, 2.208, 8.848], [2.573, 7.153, 5.23], [4.028, 4.717, 8.852], [5.128, 5.672, 8.199], [0.413, 1.493, 10.758], [0.022, 8.861, 9.2], [6.64, 1.864, 7.18], [7.368, 5.939, 6.11], [2.538, 2.829, 11.61], [-0.123, -0.264, 16.928], [7.798, 2.388, 17.503], [1.246, 5.841, 15.154], [9.496, 8.738, 6.437], [3.752, 9.564, 5.782], [1.523, 3.654, 6.738], [1.231, 2.005, 12.092], [0.784, 1.284, 9.209], [4.452, 4.003, 10.246], [0.493, 5.216, 5.042], [5.189, 5.562, 15.448], [6.892, 3.44, 6.902], [7.75, 5.847, 14.531], [9.544, 8.254, 7.998], [1.056, 6.641, 5.668], [2.265, 7.153, 15.332], [9.689, 9.041, 10.556], [0.905, 10.189, 8.874], [3.296, 7.754, 7.646], [2.926, 1.389, 6.521], [8.011, 1.134, 6.782], [0.51, 5.958, 16.644], [4.066, 2.681, 11.134], [10.473, 7.84, 5.485], [5.292, 7.533, 5.75], [9.605, 1.288, 6.754], [10.063, 10.273, 6.372], [5.281, 0.458, 9.456], [0.107, 3.94, 6.034], [7.954, 8.522, 5.895], [10.096, 2.412, 5.646], [7.035, 6.641, 11.851], [-0.044, 9.019, 20.622], [-0.542, 3.786, 18.191], [1.186, 3.569, 22.364], [7.906, 0.068, 23.746], [6.352, 1.912, 18.924], [3.904, 7.074, 22.171], [2.659, 0.07, 23.756], [5.32, 1.819, 22.645], [5.222, 3.697, 18.323], [1.721, 7.994, 17.089], [8.876, 0.051, 20.079], [9.157, 3.572, 22.16], [0.33, 7.227, 18.725], [9.156, 0.071, 22.164], [3.955, 1.823, 24.122], [5.223, 8.571, 20.389], [3.905, 0.074, 22.168], [0.073, 5.32, 22.646], [3.114, 1.942, 15.984], [7.937, 1.816, 20.302], [3.505, 9.021, 17.046], [9.154, 7.071, 22.161], [1.185, 7.072, 22.366], [2.748, 6.544, 18.06], [9.203, 1.822, 24.12], [6.763, 8.821, 24.17], [6.762, 5.316, 24.175], [3.38, 0.537, 17.282], [5.32, 8.82, 22.648], [2.479, 8.75, 19.728], [-0.239, 5.259, 20.423], [1.512, 1.82, 24.181], [9.427, 7.24, 20.065], [6.591, 8.581, 18.864], [0.112, 6.194, 14.021], [1.514, 8.821, 24.18], [7.337, -0.007, 18.711], [2.658, 7.07, 23.758], [6.435, 0.07, 22.354], [3.905, 3.577, 22.17], [1.185, 0.07, 22.368], [5.264, 6.986, 18.346], [0.072, 1.82, 22.649], [5.054, 2.121, 20.454], [6.434, 5.309, 18.654], [5.094, 5.35, 20.4], [9.204, 8.816, 24.12], [7.909, 7.066, 23.747], [9.24, 3.37, 20.104], [6.762, 1.818, 24.169], [1.534, -0.094, 20.108], [3.745, 7.152, 19.888], [0.071, 8.819, 22.649], [1.211, 5.269, 18.699], [6.435, 3.57, 22.355], [7.576, 4.318, 19.858], [5.302, 0.876, 17.597], [6.092, 0.98, 14.404], [6.432, 7.068, 22.362], [2.658, 3.57, 23.757], [9.204, 5.317, 24.117], [7.908, 3.567, 23.745], [-0.175, -0.052, 18.573], [0.033, 1.63, 20.547], [3.955, 5.321, 24.132], [-0.28, 8.659, 16.57], [1.512, 5.321, 24.177], [3.82, 3.762, 19.966], [2.499, 3.759, 18.41], [2.667, 1.052, 19.064], [3.957, 8.822, 24.126], [5.318, 5.318, 22.653], [8.373, 5.66, 11.695], [7.76, 4.883, 17.112], [0.997, 2.085, 15.079], [2.515, 5.44, 20.323], [8.01, 8.741, 20.331], [9.51, 0.69, 16.02], [6.892, 8.536, 16.743], [7.824, -0.231, 11.502], [7.644, 1.992, 12.522], [4.999, 2.572, 12.437], [3.77, 3.99, 16.379], [9.976, 7.243, 12.029], [8.82, 3.93, 13.3], [7.191, 0.389, 16.205], [8.677, 6.933, 16.312], [4.84, 7.664, 16.027], [1.959, 4.415, 15.082], [6.49, 3.649, 14.159]]}, "notes_on_the_results": {"known_limit": "Where our DFT code holds a lanthanide's 4f shell in the core, it uses pslibrary's PAW files with an added f projector. That projector was set by agreement with VASP, so a repeat in VASP isn't wholly independent. "}, "run_times": ["melt and quench of 2 cells with the learned potential PET-MAD, 64 runs (162 atoms): 2,072 to 5,404 s each on 4 vCPUs (AMD EPYC, Intel Xeon).", "r²SCAN relaxation in our DFT code, 126 runs (162 atoms): 146 to 1,388 s each on 16 vCPUs (AMD EPYC, Intel Xeon).", "HSE06 single point in our DFT code, 4 runs (162 atoms): 453 to 1,267 s each on 16 vCPUs (AMD EPYC, Intel Xeon)."]}